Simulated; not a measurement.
{"formula": "Sc6SiS4", "space_group": "Cmcm", "property": "Bader charges", "method": {"name": "r²SCAN, with Bader's analysis of the density", "program": "our DFT code", "known_error": "In our tests on over 100 crystals, our DFT code's and VASP's mean charges of an element differed by 0.01 e in the median, and by about 0.3 e at most, in perchlorates, where our DFT code's match a calculation with all the electrons."}, "notes": ["Sites are numbered by element in the order of the structure's list, and are given only where an element's atoms differ by 0.05 e or more.", "A Bader charge is not an oxidation state: in a salt it's usually smaller, and in an alloy it also counts how the atoms share the space.", "Our own script averages the atoms' charges, and gives any maximum of the density on a bond between two like atoms of a non-metal or metalloid to those atoms.", "Electrons between the atoms, as in an electride, count as an atom's unless the density has a maximum there."], "caution": "The crystal's structure or ground state is in some doubt; see the notes after the results.", "structure": {"cell": {"a": 3.703, "b": 12.047, "c": 18.392}, "sites": [["Sc", "4a", 0, 0, 0], ["Sc", "4c", 0, 0.169, 0.25], ["Sc", "8f", 0, 0.2732, 0.5879], ["Sc", "8f", 0, 0.4501, 0.166], ["Si", "4c", 0, 0.8312, 0.25], ["S", "8f", 0, 0.0884, 0.1253], ["S", "8f", 0, 0.3611, 0.0412]], "relaxed_in": "r²SCAN", "starting_structure": "a calculated one from the Alexandria database"}, "values": {"mean_charges_e": {"Sc": 1.48, "Si": -2.27, "S": -1.65}, "charges_of_unlike_sites_e": {"Sc1": 1.64, "Sc2": 1.42, "Sc3": 1.59, "Sc4": 1.32}, "mean_basin_volumes_Å3": {"Sc": 12.2, "Si": 33.7, "S": 24.6}}, "ground_state": {"method": "r²SCAN", "program": "our DFT code", "energy_above_hull_meV_per_atom": 18, "magnetic_order": "none", "kind_of_order_is_decided_in_this_method": false}, "notes_on_the_results": {"notes": ["The remaining notes are on the crystal's structure and ground state.", "The magnetic order is undecided, since the lowest states are too close to rank with confidence."]}, "run_times": {"this_property": ["Our DFT code, r²SCAN single point with Bader charges (22 atoms, 216 k-points): 19 s on 16 vCPUs (AMD EPYC)."]}}